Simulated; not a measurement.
{"formula": "Cr2N", "space_group": "P2_1/c", "property": "relaxed structure and formation energy", "method": {"name": "r²SCAN", "program": "dft", "known_error": "On magnetic metals in our tests, it missed measured formation enthalpies by 0.08 eV per atom and volumes by 2% on average. Its competing phases and elements may have used any of our builds. Put on one zero, their energies agreed within 0.13 meV per atom in nine of ten, but about one magnetic run in fifty ended in another state."}, "notes": ["A learned potential took the relaxation's first steps, and DFT finished it. No distortion of lower symmetry was looked for, except any that an order of spins or orbitals brings, so the crystal may be unstable against one.", "The hull is built from a list of measured and predicted phases of these elements, in the same method. Most of those were relaxed by a learned potential and then loosely by DFT, which in a few left the potential's cell as it was.", "In our tests the cohesive energies of 22 transition metals missed by 0.4 eV per atom on average, and a compound carries its elements' errors in proportion.", "The formation energy is relative to antiferromagnetic bcc Cr and N₂ molecules.", "r²SCAN can give a metal moments that are too large, or that the real one lacks, and can choose the wrong order.", "r²SCAN puts the magnetic metals Cr, Fe and Co too low in energy beside many of their compounds, so this crystal's energy above the hull may be too high."], "caution": "Some of these results are doubtful; see the notes after them.", "structure": {"cell": {"a": 2.827, "b": 4.533, "c": 5.602, "beta": 118.8}, "sites": [["Cr", "4e", 0.3434, 0.2419, 0.3324], ["N", "2a", 0, 0, 0]], "relaxed_in": "r²SCAN", "before_relaxation": {"source": "a calculated one from the Alexandria database", "space_group": "P4_2/mnm", "cell": {"a": 4.626, "c": 2.774}, "sites": [["Cr", "4f", 0.2919, 0.2919, 0], ["N", "2a", 0, 0, 0]]}}, "values": {"formation_energy_eV_per_atom": -0.431, "energy_above_hull_meV_per_atom": 144, "cohesive_energy_eV_per_atom": 4.35, "band_gap_eV": 0.0, "states_at_fermi_level_per_eV_per_atom": 0.16, "unenhanced_sommerfeld_coefficient_mJ_per_K2_per_mol_of_atoms": 0.37, "density_g_per_cm3": 6.23, "volume_Å3_per_atom": 10.48, "magnetic_order": "antiferromagnetic", "kind_of_order_is_decided_in_this_method": true, "net_moment_μB_per_formula_unit": 0.0, "dimensions_of_bonding": 3, "is_polar": false, "nearest_neighbours_Å": {"Cr–N": 1.97}, "neighbours": {"Cr": "3 N (1 at 1.97, 1 at 2.00 and 1 at 2.02 Å) and 12 Cr at 2.74 to 2.87 Å", "N": "6 Cr (2 at 1.97, 2 at 2.00 and 2 at 2.02 Å) [NCr₆ octahedron]"}, "lowest_mixture_of_other_formulas": [{"formula": "CrN", "space_group": "Fm-3m", "share_of_atoms": 0.667, "formation_energy_eV_per_atom": -0.862, "structure_is_from": "the Materials Project"}, {"formula": "Cr", "share_of_atoms": 0.333}], "energy_above_that_mixture_meV_per_atom": 144}, "measured": ["Measured on Cr2N (P-31m): band gap 0 eV (metallic, no gap).", "Measured on Cr2N (hexagonal, P-31m): cohesive energy 4.78 eV per atom (atomization enthalpy at 298 K, thermochemical cycle).", "Measured on Cr2N (hexagonal, P-31m): density 6.51 g/cm³ (theoretical density).", "Measured on Cr2N (P-31m): density 6.51 g/cm³ (X-ray density).", "Measured on Cr2N (P-31m): formation enthalpy -30 kcal/mol (298.15 K).", "Measured on Cr2N (P-31m): formation enthalpy -129 kJ/mol, or -0.446 eV/atom.", "Measured on Cr2N (hexagonal, P-31m): formation enthalpy -125.5 kJ/mol (298 K).", "Measured on Cr2N (P-31m): volume 9.97 Å³/atom (diffraction)."], "notes_on_the_results": {"notes": ["The states at the Fermi level are averaged over about 0.1 eV. Its bands overlap so little that this average may be what gives it most of them, so they and the Sommerfeld coefficient are only rough.", "The crystal's relaxation began in space group P4_2/mnm with 6 atoms in the primitive cell, and didn't keep that symmetry.", "Through its 3 N, Cr shares an edge with 1 Cr, and corners with 13 Cr (Cr–N–Cr 88 to 180°).", "Another structure of this formula, one built by analogy with a form of Mn₂N, in space group Pbcn, lies 17 meV per atom below the crystal. That structure has a formation energy of −0.448 eV per atom and 10.4 Å³ per atom, and is listed with 12 atoms in its primitive cell. On its own mesh of k-points, that structure's gap is zero in r²SCAN (a full calculation may find another magnetic order, and a gap that differs by about 1 eV).", "Another structure of this formula, a measured one (COD 4311894) in space group P-31m, lies 6 meV per atom below the crystal.", "It has no gap, as the valence and conduction bands overlap, by at least 0.20 eV.", "Its bands, in r²SCAN, touch or overlap only slightly, and that functional can close a real gap."]}, "run_times": {"relaxation_and_ground_state": ["The learned potential PET-OMat, first guess at the structure, which DFT may not use (6 atoms): 7 s on 4 vCPUs (AMD EPYC).", "r²SCAN single point, 20 runs: from 5 s (6 atoms, 144 k-points, spin-polarised) to 36 s (6 atoms, 504 k-points, spin-polarised, light settings) on 4 vCPUs (AMD EPYC), summing to 4.4 min.", "r²SCAN single point, 7 runs (12 atoms, spin-polarised): from 7 s (256 k-points, light settings) to 19 s (756 k-points) on 16 vCPUs (AMD EPYC), summing to 69 s.", "r²SCAN relaxation (6 atoms, 648 k-points, spin-polarised, 6 steps): 23 s on 4 vCPUs (AMD EPYC).", "r²SCAN relaxation, 5 runs (spin-polarised): from 12 s (6 atoms, 576 k-points, 9 steps) to 21 s (12 atoms, 288 k-points, 10 steps) on 16 vCPUs (AMD EPYC), summing to 72 s.", "r²SCAN single point with band energies, 3 runs (12 atoms, 756 k-points, spin-polarised): from 16 s (bands at 27 k-points) to 29 s (bands at 486 k-points) on 16 vCPUs (AMD EPYC), summing to 62 s.", "Together these used 74 vCPU-minutes."]}}